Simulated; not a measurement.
{"formula": "Hf4Se5S", "space_group": "C2/m", "property": "electric field gradients and quadrupole couplings", "method": {"name": "r²SCAN", "program": "dft", "known_error": "In our tests on 74 crystals, 83 quadrupole couplings of various elements lay typically 10% from the measured ones, and within 25% four times in five, though small ones can be far off."}, "notes": ["The gradients are for atoms at rest. Vzz is the tensor's principal value of largest size. A coupling is the size of eQVzz/h, for the isotope's tabulated quadrupole moment Q (Stone, IAEA, INDC(NDS)-0833, 2021). A site's number counts its element's sites in the structure's order.", "Spin–orbit coupling is left out, which can move the gradients at and beside Hf. In our tests it moved some heavy elements' by next to nothing, and Bi's in Bi₂Se₃ by over half."], "structure": {"cell": {"a": 16.359, "b": 3.729, "c": 7.441, "beta": 102.5}, "sites": [["Hf", "4i", 0.1554, 0, 0.5795], ["Hf", "4i", 0.5002, 0, 0.7276], ["Se", "2a", 0, 0, 0], ["Se", "4i", 0.329, 0, 0.6751], ["Se", "4i", 0.3345, 0, 0.1651], ["S", "2c", 0, 0, 0.5]], "relaxed_in": "r²SCAN", "starting_structure": "a calculated one from the Alexandria database"}, "values": {"sites": {"Hf1": {"Vzz_1e21_V_per_m2": 13.9, "asymmetry": 0.18, "isotope": "177Hf", "quadrupole_coupling_size_MHz": 1134, "highest_NQR_line_MHz": 242}, "Hf2": {"Vzz_1e21_V_per_m2": -11.2, "asymmetry": 0.39, "isotope": "177Hf", "quadrupole_coupling_size_MHz": 909, "highest_NQR_line_MHz": 192}, "Se1": {"Vzz_1e21_V_per_m2": -20.5, "asymmetry": 0.27}, "Se2": {"Vzz_1e21_V_per_m2": 6.49, "asymmetry": 0.33}, "Se3": {"Vzz_1e21_V_per_m2": 1.91, "asymmetry": 0.24}, "S": {"Vzz_1e21_V_per_m2": -0.81, "asymmetry": 0.53, "Vzz_axis": "at 16° to its shortest bond (to Hf)", "isotope": "33S", "quadrupole_coupling_size_MHz": 1.36, "highest_NQR_line_MHz": 0.71}}}, "ground_state": {"method": "r²SCAN", "program": "dft", "energy_above_hull_meV_per_atom": 81, "magnetic_order": "none"}, "notes_on_the_results": {"notes": ["By Löwdin's projections, S's p orbital along the axis of Vzz holds 1.49 electrons, and the two across it 1.48 each on average. These counts move charge from anions to cations, so they compare only between sites with like neighbours, and to about 0.03 electron. In our tests an imbalance of under 0.2 electron followed the gradient poorly.", "At Hf1, Hf2, Se1, Se2 and Se3, a coarser mesh of k-points may change the gradient by up to a quarter, or by 0.04 × 10²¹ V/m² where it is small."]}, "run_times": {"this_property": ["r²SCAN single point with electric field gradients, 2 runs (10 atoms): 54 s (972 k-points) and 2.2 min (2,160 k-points) on 16 vCPUs (Intel Xeon).", "r²SCAN single point (10 atoms, 450 k-points): 20 s on 16 vCPUs (AMD EPYC).", "Together these used 54 vCPU-minutes."]}}